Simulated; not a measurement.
{"formula": "CuAuAl4", "space_group": "P4/mmm", "property": "surface energy and work function", "of": {"face": "(1 0 0)", "terminations": ["CuAl2, with AuAl2 at 2.06 Å beneath it as cut", "AuAl2, with CuAl2 at 2.06 Å beneath it as cut"]}, "method": {"name": "r²SCAN on a slab", "program": "dft", "known_error": "In our r²SCAN tests, work functions were 0.2 eV too low on average and up to 0.7 (37 faces of 16 crystals), and five elements' mean surface energies within 21% of measurement; compounds' are untested."}, "notes": ["The surface stress is rough: in our test on one face of a metal, it went from 0.8 to 1.9 N/m with the mesh and the thickness.", "The cut breaks 16.2 Al–Al (2.91 Å), 8.1 Au–Al (2.61 Å) and 8.1 Cu–Al (2.49 Å) bonds per nm², for the two new faces together.", "The slab's two sides differ, so its energy and stress are their means, and any pair of numbers is in the order of the terminations.", "The slab is bare and stoichiometric. A learned potential (PET-OMat) chose its cut and starting positions, from which r²SCAN relaxed it, with its middle held. A reconstruction may have been missed, and no other thickness was tried.", "The values leave out spin–orbit coupling."], "structure": {"cell": {"a": 4.121, "c": 5.977}, "sites": [["Cu", "1a", 0, 0, 0], ["Au", "1d", 0.5, 0.5, 0.5], ["Al", "4i", 0, 0.5, 0.2333]], "relaxed_in": "r²SCAN", "starting_structure": "a calculated one from the Alexandria database", "slab": {"atoms": 24, "thickness_A": 16.5, "surface_cell": {"a": 4.12, "b": 5.98, "gamma": 90.0}}}, "values": {"mean_surface_energy_J_per_m2": 1.39, "work_function_eV": [4.52, 4.68], "mean_tensile_surface_stress_averaged_over_directions_N_per_m": 1.0, "outer_atoms_move_out_from_slab_middle_A": [{"Cu": -0.05, "Al": -0.03}, {"Au": -0.03, "Al": -0.03}]}, "ground_state": {"method": "r²SCAN", "program": "dft", "energy_above_hull_meV_per_atom": 5, "magnetic_order": "none"}, "notes_on_the_results": {"notes": ["Another cut of this face gives 1.45 J/m²."]}, "run_times": {"this_property": ["The learned potential PET-OMat, first guess at the structure, which DFT may not use (6 atoms): 10 s on 4 vCPUs (AMD EPYC).", "The learned potential PET-OMat, screening and relaxations of candidate slabs, 3 runs (at most 112 atoms): from 51 s (1 face) to 3.9 min (13 faces) on 16 vCPUs (AMD EPYC), summing to 5.8 min.", "r²SCAN relaxation in a fixed cell, 5 runs (cell with vacuum): from 15 s (18 atoms, 81 k-points, 4 steps) to 79 s (48 atoms, 36 k-points, 4 steps) on 16 vCPUs (Intel Xeon), summing to 3.3 min.", "r²SCAN single point, 7 runs: from 12 s (12 atoms, 1,120 k-points) to 70 s (48 atoms, 70 k-points, cell with vacuum) on 16 vCPUs (Intel Xeon), summing to 4.4 min.", "r²SCAN single point, 3 runs (6 atoms): from 16 s (2,156 k-points) to 60 s (2,240 k-points) on 4 vCPUs (Intel Xeon), summing to 2.0 min.", "Together these used 3.7 vCPU-hours.", "These runs were for 5 cuts of its faces together."]}}